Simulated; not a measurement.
{"formula": "CrO(OH)", "space_group": "Pmn2_1", "property": "lattice thermal conductivity", "of": {"temperature_K": 600}, "method": {"name": "the phonons' Boltzmann equation with three-phonon, four-phonon and isotope scattering but none by spins, and wave-like tunnelling between branches, on forces from r²SCAN+U", "program": "The DFT code, phono3py 4.13 and FourPhonon 1.3, with our own scripts for the force constants", "known_error": "In our test of r²SCAN near 300 K on 44 crystals that are bonded in three dimensions, it lay typically 13% above single crystals' measured values and 50% above polycrystals', and one in ten was off by a factor of 2. None of those was a metal or a magnet, or held hydrogen."}, "notes": ["The conductivity is a mean over directions, for the perfect lattice as it is at 0 K, whether or not that survives to this temperature.", "The force constants were fitted to the forces in 86 randomly displaced supercells, with Born charges found by perturbation theory with PBEsol+U, on the crystal as relaxed in that, with a U of 2.8 eV on Cr.", "The strongest bonds set the cubic forces' share, which says little of a loosely held atom.", "The carriers' medians are weighted by the heat that each mode carries, and that of the free path needn't be the product of the other two. These medians follow whichever modes still carry the heat, so more scattering can raise them.", "Branches are counted from the lowest at each wavevector.", "The phonons' mesh has 1,215 wavevectors, and a listed mode's share of the heat is that of all its equivalent wavevectors together. The modes nearest Γ also stand for the longer waves that the mesh misses, so their shares, and those of the lowest frequencies, depend on the mesh.", "Tunnelling between branches is in the conductivity, and is left out of the shares of the heat and of the medians.", "The grains' walls are taken to scatter every phonon. The values by axis within one grain include tunnelling.", "The crystal is taken as perfectly ordered, and any mixing of its elements on one kind of site, as in a solid solution, would usually lower the conductivity, and greatly if their masses differ widely.", "Hydrogen's zero-point motion is large, and its effect on the force constants is left out. In our test, r²SCAN gave LiH 1.5 times its measured conductivity, and NaH 3 times a pressed pellet's.", "An element's sites are numbered in the order in which the structure lists them.", "The heat capacity and the diffusivity too are the vibrations' alone.", "Wavevectors q are in the reciprocal axes of the conventional cell.", "The remaining notes are on the crystal's structure and ground state.", "In our tests on oxides, the gap in r²SCAN with a U missed measured ones by 0.5 eV on average, and was about as often too wide as too narrow.", "r²SCAN+U can choose the wrong magnetic order, or give one to a crystal that really has none."], "values": {"conductivity_W_per_m_K": 20, "conductivity_by_axis_W_per_m_K": {"a": 25, "b": 16, "c": 20}, "isotopically_pure_conductivity_W_per_m_K": 21, "conductivity_in_100_nm_grains_W_per_m_K": 14, "conductivity_by_axis_within_one_100_nm_grain_W_per_m_K": {"a": 17, "b": 11, "c": 13}, "frequency_below_which_heat_is_carried_in_100_nm_grains_cm-1": {"50%": 167, "90%": 276}, "percent_of_heat_by_the_lowest_three_branches_in_100_nm_grains": 80, "lattice_thermal_diffusivity_mm2_per_s": 5.0, "isochoric_heat_capacity_MJ_per_m3_K": 4.11, "heat_carriers": {"median_free_path_nm": 30, "median_speed_km_per_s": 4.6, "median_lifetime_ps": 6.0, "percent_of_heat_capacity_that_carries_half_the_heat": 1.7}, "frequency_below_which_heat_is_carried_cm-1": {"50%": 141, "90%": 249}, "percent_of_heat_by_frequency_cm-1": {"0 to 50": 6, "50 to 100": 28, "100 to 150": 21, "150 to 200": 20, "200 to 250": 15, "250 to 300": 4, "300 to 350": 2, "over 350": 4}, "percent_of_heat_by_branch": {"1": 36, "2": 25, "3": 26, "4": 6, "5": 3, "6": 1, "7 to 24": 4}, "modes_that_carry_the_most_heat": [{"branch": 3, "at": "q = (1/15, 0, 0)", "equivalent_wavevectors": 2, "frequency_cm-1": 63, "speed_km_per_s": 8.2, "lifetime_ps": 65, "percent_of_heat": 4.1}, {"branch": 1, "at": "q = (0, 0, 1/9)", "equivalent_wavevectors": 2, "frequency_cm-1": 35, "speed_km_per_s": 4.6, "lifetime_ps": 99, "percent_of_heat": 2.0}, {"branch": 1, "at": "q = (1/15, 1/9, 1/9)", "equivalent_wavevectors": 8, "frequency_cm-1": 63, "speed_km_per_s": 4.6, "lifetime_ps": 28, "percent_of_heat": 1.9}, {"branch": 1, "at": "q = (1/15, 0, 1/9)", "equivalent_wavevectors": 4, "frequency_cm-1": 55, "speed_km_per_s": 5.1, "lifetime_ps": 40, "percent_of_heat": 1.8}, {"branch": 3, "at": "q = (0, 0, 1/9)", "equivalent_wavevectors": 2, "frequency_cm-1": 69, "speed_km_per_s": 8.9, "lifetime_ps": 22, "percent_of_heat": 1.7}, {"branch": 1, "at": "q = (0, 1/9, 1/9)", "equivalent_wavevectors": 4, "frequency_cm-1": 54, "speed_km_per_s": 4.7, "lifetime_ps": 42, "percent_of_heat": 1.7}, {"branch": 1, "at": "q = (1/15, 0, 0)", "equivalent_wavevectors": 2, "frequency_cm-1": 36, "speed_km_per_s": 4.8, "lifetime_ps": 74, "percent_of_heat": 1.6}, {"branch": 3, "at": "q = (1/15, 0, 1/9)", "equivalent_wavevectors": 4, "frequency_cm-1": 90, "speed_km_per_s": 8.2, "lifetime_ps": 14, "percent_of_heat": 1.5}], "heat_capacity_weighted_anharmonic_linewidth_percent_of_frequency": 1.5, "cubic_forces_at_classical_thermal_displacements_percent_of_harmonic": 21, "four_phonon_percent_of_heat_carrying_phonons_scattering": 9, "tunnelling_percent_of_conductivity": 1}, "structure": {"cell": {"a": 2.957, "b": 4.338, "c": 4.88}, "sites": [["Cr", "2a", 0, 0.2344, 0], ["O", "2a", 0, 0.4886, 0.3544], ["O", "2a", 0, 1.0114, 0.65], ["H", "2a", 0, 0.2982, 0.4809]], "relaxed_in": "r²SCAN+U (U = 1 eV on Cr)", "starting_structure": "a measured one from the Crystallography Open Database"}, "ground_state": {"method": "r²SCAN+U", "program": "dft", "energy_above_hull_meV_per_atom": 0, "magnetic_order": "antiferromagnetic"}, "notes_on_the_results": {"notes": ["The forces are those of the antiferromagnetic state that was calculated, at 0 K. Its spins then have less symmetry than the crystal, so the fit averages the force constants over their domains, and misses the harmonic forces by 0.9%. Heat that the spins carry is left out, and so is their scattering of phonons. That scattering would lower the lattice's part, above all where the spins are disordered. In our test at 300 K, MnF₂, MnO and MnTe, and NiO and Fe₂O₃ with a U, came out at 0.7 to 1.4 times their measured conductivities, but Cr₂O₃ at 3.4 times.", "The conductivity would be 11% higher without four-phonon scattering, and unchanged in the relaxation-time approximation.", "Our own correction for the longest sound waves, which phono3py's mesh samples poorly, gives 11% of the conductivity.", "By the fitted force constants, the lowest optical mode at Γ is 223 cm⁻¹, moving the atoms mostly along a, with 80% of its kinetic energy on Cr and 19% on O; and the lowest mode of the waves that double the cell, at q = (0, 0, 1/2), is 151 cm⁻¹, moving the atoms mostly along a, with 66% of its kinetic energy on Cr and 32% on O (16% on O1 and 16% on O2). A mode can be low because its atoms are heavy, so these shares needn't show which atom is held most loosely.", "A separate calculation of its harmonic spectrum, by frozen waves, found no imaginary mode at its own wavevectors."]}, "run_times": {"this_property": ["Drawing of randomly displaced supercells: 3 s on 4 vCPUs (AMD EPYC).", "r²SCAN+U single point, 88 runs (spin-polarised): from 9 s (64 atoms, 4 k-points) to 28 s (80 atoms, 12 k-points) on 16 vCPUs (AMD EPYC), summing to 23 min.", "r²SCAN+U single point, 2 runs (48 atoms, 6 k-points, spin-polarised): 20 to 22 s each on 4 vCPUs (AMD EPYC).", "PBEsol+U single point (16 atoms, 72 k-points, spin-polarised): 11 s on 4 vCPUs (AMD EPYC).", "PBEsol+U single point (16 atoms, 336 k-points, spin-polarised): 11 s on 16 vCPUs (AMD EPYC).", "PBEsol+U relaxation (16 atoms, 72 k-points, spin-polarised, 7 steps): 11 s on 16 vCPUs (AMD EPYC).", "PBEsol+U single point with band energies, 4 runs (16 atoms, 336 k-points, spin-polarised): from 10 s (bands at 17 k-points) to 19 s (bands at 161 k-points) on 16 vCPUs (AMD EPYC), summing to 54 s.", "PBEsol+U DFPT permittivity and Born charges with their ground state (16 atoms, 120 k-points, further k-points of its own for the field's response, spin-polarised): 20 s on 16 vCPUs (AMD EPYC).", "phono3py and FourPhonon, phonon Boltzmann transport with three-phonon scattering and randomly sampled four-phonon processes, after a fit of force constants to given forces (8 atoms, 1,215 three-phonon q-points): 4.9 min on 16 vCPUs (AMD EPYC).", "Together these used 8.0 vCPU-hours."]}}